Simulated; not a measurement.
{"formula": "CaLaPTe", "space_group": "R3m", "property": "band gap", "method": {"name": "HSE06, without phonons or spin–orbit coupling, but for the values that name the coupling", "program": "dft", "known_error": "In our tests on 150 semiconductors to which it gave 1 to 4 eV, HSE06 missed the measured gap by 0.3 eV on average, and was up to about 1 eV too narrow in ionic ones."}, "notes": ["The change that spin–orbit coupling makes to the gap is from HSE06 made self-consistent with it.", "In our tests on 16 gaps under 4 eV, HSE06 with the coupling was 0.2 eV narrower than measured on average, and it can be 1 eV narrower in an ionic crystal.", "Coordinates of k are in the reciprocal axes of the conventional cell."], "values": {"band_gap_eV": 1.35, "gap_type": "indirect", "valence_top_at": "Γ", "conduction_bottom_at": "zone-boundary point k = (0, 0.5, 1)", "least_direct_gap_eV": 2.05, "least_direct_gap_at": "zone-boundary point k = (0, 0.5, 1)", "band_gap_with_spin_orbit_eV": 1.15, "least_direct_gap_with_spin_orbit_eV": 1.99}, "structure": {"cell": {"a": 4.367, "c": 21.616}, "sites": [["Ca", "3a", 0, 0, 0], ["La", "3a", 0, 0, 0.4789], ["P", "3a", 0, 0, 0.7426], ["Te", "3a", 0, 0, 0.2436]], "relaxed_in": "r²SCAN+rVV10", "starting_structure": "a calculated one from the Alexandria database"}, "ground_state": {"method": "r²SCAN+rVV10", "program": "dft", "energy_above_hull_meV_per_atom": 57, "band_gap_eV": 1.09, "band_gap_with_spin_orbit_eV": 0.92, "magnetic_order": "none"}, "run_times": {"this_property": ["HSE06 single point, 2 runs (4 atoms): 6 s (108 k-points) and 8 s (32 k-points) on 16 vCPUs (AMD EPYC).", "HSE06+SOC single point (4 atoms, 32 k-points): 18 s on 16 vCPUs (AMD EPYC).", "Together these used 8.5 vCPU-minutes."]}}